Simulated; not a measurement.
{"material": "amorphous B₀.₆Ge₀.₄O₁.₇ on GaN", "family": "amorphous insulators on GaN and silicon carbide", "design": {"channel": "GaN", "host": "B", "guest": "Ge", "share": 0.4, "nitrogen": 0}, "what": "one periodic stack of amorphous B₀.₆Ge₀.₄O₁.₇ and GaN(0001), with two interfaces", "formula": "Ga120B28Ge19H18N120O89", "method": "Quenched from the melt with the learned potential PET-MAD, and partly relaxed in r²SCAN with the channel's inner planes held. The barriers use this stack's line-up, HSE06 edges for the channel, and dielectric-dependent PBE0 edges for the vibrating glass. The channel is two mirrored halves, whose backs are capped with hydrogen and face each other across a gap.", "check_against_measurements": {"summary": "Barriers for holes were compared with 18 photoemission values from three groups, mostly of simple oxides on GaN. A change of insulator within one group's values was 0.63 eV off, against 1.03 eV for predicting no change, but among the metal oxides alone it was hardly better than predicting no change. Barriers for electrons failed the same check (1.6 eV off, no better than no change), and oxynitrides, the interface's own dipole and the other properties are unchecked.", "properties": {"barrier for holes": {"bar": "missed, with an error in a change of 0.63 eV, where 0.5 was allowed and predicting no change gives 1.03", "least_change_taken_as_resolved": "0.65 eV"}}, "failed": {"barrier for electrons": "an error in a change of 1.63 eV, against a bar of 0.50 and 1.60 for predicting no change"}}, "known_limit": "Against 12 measured cases on GaN and SiC, ten of this method's conduction edges were within about 0.8 eV, as often high as low. MgO's was about 3 eV too low, and that of an oxide of Al and Ti 1.5 eV too high. So a change in the barrier for electrons between insulators was no better than predicting none.", "caveats": ["By our own rule, a cell is partly crystallised if its cations' strongest Bragg peak is over half a perfect crystal's. Glassy ones have 0.15 to 0.4 of it, and some lie between.", "The hybrid's gaps of these glasses can miss those of real films by about 2 eV either way. Silica's is 9.9 eV against a measured 8.9 (Afanas'ev and Stesmans, 2000), and MgO's barriers on GaN are 2.3 eV for holes and 0.1 for electrons, against a measured 1.2 and 2.8 (Supardan and colleagues, 2019)."], "quench_ps": 13.8, "partly_crystallised": false, "strongest_bragg_peak_of_the_cations": 0.186, "barriers_ev": {"electrons": 3.799, "holes": 1.589}, "r2scan_gap_at_one_k_point_ev": 0.42, "largest_force_left_ev_angstrom": 1.201, "structure_from_learned_potential": {"lattice_angstrom": [[9.567, 5.524, 0.0], [-9.567, 5.524, 0.0], [0.0, 0.0, 48.997]], "sites_fractional": [["Ga", 0.9942, 0.4876, 0.5752], ["Ga", 0.1605, 0.8313, 0.5731], ["Ga", 0.0023, 0.9993, 0.573], ["Ga", 0.1642, 0.3409, 0.5753], ["Ga", 0.3336, 0.6701, 0.5745], ["Ga", 0.3473, 0.1714, 0.5749], ["Ga", 0.4873, 0.4906, 0.5732], ["Ga", 0.6592, 0.8315, 0.5671], ["Ga", 0.4972, 0.9976, 0.5748], ["Ga", 0.6781, 0.3373, 0.5719], ["Ga", 0.8411, 0.6696, 0.5723], ["Ga", 0.8259, 0.1637, 0.5662], ["N", 0.162, 0.6617, 0.5615], ["N", 0.3311, 0.9962, 0.5604], ["N", 0.1732, 0.1724, 0.563], ["N", 0.3284, 0.5021, 0.5597], ["N", 0.4958, 0.8321, 0.5574], ["N", 0.5094, 0.3375, 0.5595], ["N", 0.6628, 0.6625, 0.5625], ["N", 0.8309, 0.9978, 0.5596], ["N", 0.6595, 0.1624, 0.5589], ["N", 0.8393, 0.5044, 0.5581], ["N", 0.9994, 0.8376, 0.5579], ["N", 0.9945, 0.3252, 0.5583], ["Ga", 0.1659, 0.6658, 0.521], ["Ga", 0.3328, 0.9991, 0.5206], ["Ga", 0.1688, 0.1684, 0.5212], ["Ga", 0.3323, 0.5009, 0.5201], ["Ga", 0.4974, 0.833, 0.5187], ["Ga", 0.5011, 0.3334, 0.5199], ["Ga", 0.6662, 0.664, 0.52], ["Ga", 0.8344, 0.9997, 0.5186], ["Ga", 0.6635, 0.1657, 0.5189], ["Ga", 0.8349, 0.5005, 0.5193], ["Ga", 0.0006, 0.8337, 0.5192], ["Ga", 0.0013, 0.3346, 0.5189], ["N", 0.0, 0.5, 0.5066], ["N", 0.1667, 0.8333, 0.5066], ["N", 0.0, 0.0, 0.5066], ["N", 0.1667, 0.3333, 0.5066], ["N", 0.3333, 0.6667, 0.5066], ["N", 0.3333, 0.1667, 0.5066], ["N", 0.5, 0.5, 0.5066], ["N", 0.6667, 0.8333, 0.5066], ["N", 0.5, 0.0, 0.5066], ["N", 0.6667, 0.3333, 0.5066], ["N", 0.8333, 0.6667, 0.5066], ["N", 0.8333, 0.1667, 0.5066], ["Ga", 0.0, 0.5, 0.4666], ["Ga", 0.1667, 0.8333, 0.4666], ["Ga", 0.0, 0.0, 0.4666], ["Ga", 0.1667, 0.3333, 0.4666], ["Ga", 0.3333, 0.6667, 0.4666], ["Ga", 0.3333, 0.1667, 0.4666], ["Ga", 0.5, 0.5, 0.4666], ["Ga", 0.6667, 0.8333, 0.4666], ["Ga", 0.5, 0.0, 0.4666], ["Ga", 0.6667, 0.3333, 0.4666], ["Ga", 0.8333, 0.6667, 0.4666], ["Ga", 0.8333, 0.1667, 0.4666], ["N", 0.1667, 0.6667, 0.4536], ["N", 0.3333, 1.0, 0.4536], ["N", 0.1667, 0.1667, 0.4536], ["N", 0.3333, 0.5, 0.4536], ["N", 0.5, 0.8333, 0.4536], ["N", 0.5, 0.3333, 0.4536], ["N", 0.6667, 0.6667, 0.4536], ["N", 0.8333, 1.0, 0.4536], ["N", 0.6667, 0.1667, 0.4536], ["N", 0.8333, 0.5, 0.4536], ["N", 0.0, 0.8333, 0.4536], ["N", 1.0, 0.3333, 0.4536], ["Ga", 0.1667, 0.6667, 0.4136], ["Ga", 0.3333, 1.0, 0.4136], ["Ga", 0.1667, 0.1667, 0.4136], ["Ga", 0.3333, 0.5, 0.4136], ["Ga", 0.5, 0.8333, 0.4136], ["Ga", 0.5, 0.3333, 0.4136], ["Ga", 0.6667, 0.6667, 0.4136], ["Ga", 0.8333, 1.0, 0.4136], ["Ga", 0.6667, 0.1667, 0.4136], ["Ga", 0.8333, 0.5, 0.4136], ["Ga", 0.0, 0.8333, 0.4136], ["Ga", 1.0, 0.3333, 0.4136], ["N", 0.0, 0.5, 0.4006], ["N", 0.1667, 0.8333, 0.4006], ["N", 0.0, 0.0, 0.4006], ["N", 0.1667, 0.3333, 0.4006], ["N", 0.3333, 0.6667, 0.4006], ["N", 0.3333, 0.1667, 0.4006], ["N", 0.5, 0.5, 0.4006], ["N", 0.6667, 0.8333, 0.4006], ["N", 0.5, 0.0, 0.4006], ["N", 0.6667, 0.3333, 0.4006], ["N", 0.8333, 0.6667, 0.4006], ["N", 0.8333, 0.1667, 0.4006], ["Ga", 0.0, 0.5, 0.3606], ["Ga", 0.1667, 0.8333, 0.3606], ["Ga", 0.0, 0.0, 0.3606], ["Ga", 0.1667, 0.3333, 0.3606], ["Ga", 0.3333, 0.6667, 0.3606], ["Ga", 0.3333, 0.1667, 0.3606], ["Ga", 0.5, 0.5, 0.3606], ["Ga", 0.6667, 0.8333, 0.3606], ["Ga", 0.5, 0.0, 0.3606], ["Ga", 0.6667, 0.3333, 0.3606], ["Ga", 0.8333, 0.6667, 0.3606], ["Ga", 0.8333, 0.1667, 0.3606], ["N", 0.1667, 0.6667, 0.3476], ["N", 0.3333, 1.0, 0.3476], ["N", 0.1667, 0.1667, 0.3476], ["N", 0.3333, 0.5, 0.3476], ["N", 0.5, 0.8333, 0.3476], ["N", 0.5, 0.3333, 0.3476], ["N", 0.6667, 0.6667, 0.3476], ["N", 0.8333, 1.0, 0.3476], ["N", 0.6667, 0.1667, 0.3476], ["N", 0.8333, 0.5, 0.3476], ["N", 0.0, 0.8333, 0.3476], ["N", 1.0, 0.3333, 0.3476], ["H", 0.3333, 1.0, 0.3267], ["H", 0.1667, 0.1667, 0.3267], ["H", 0.3333, 0.5, 0.3267], ["H", 0.5, 0.8333, 0.3267], ["H", 0.6667, 0.6667, 0.3267], ["H", 0.6667, 0.1667, 0.3267], ["H", 0.8333, 0.5, 0.3267], ["H", 0.0, 0.8333, 0.3267], ["H", 1.0, 0.3333, 0.3267], ["Ga", 0.0055, 0.505, 0.9982], ["Ga", 0.1639, 0.8271, 0.0009], ["Ga", 0.0061, 0.9997, 0.0001], ["Ga", 0.1688, 0.3356, 0.9994], ["Ga", 0.3386, 0.6724, 0.0007], ["Ga", 0.3349, 0.1618, 0.0033], ["Ga", 0.5045, 0.5024, 0.999], ["Ga", 0.6719, 0.8309, 0.9985], ["Ga", 0.4987, 0.9982, 0.0019], ["Ga", 0.6706, 0.3304, 0.9994], ["Ga", 0.8346, 0.6649, 0.0002], ["Ga", 0.8335, 0.168, 0.0008], ["N", 0.1704, 0.6652, 0.0145], ["N", 0.3312, 0.9942, 0.0147], ["N", 0.1715, 0.1706, 0.0138], ["N", 0.3367, 0.5027, 0.0123], ["N", 0.5089, 0.8374, 0.0135], ["N", 0.5022, 0.3318, 0.0123], ["N", 0.6684, 0.6658, 0.0143], ["N", 0.8389, 0.0013, 0.0121], ["N", 0.6636, 0.1623, 0.0146], ["N", 0.8352, 0.4973, 0.0129], ["N", 0.0002, 0.8324, 0.0139], ["N", 0.0027, 0.3368, 0.0127], ["Ga", 0.1667, 0.6658, 0.0531], ["Ga", 0.3328, 0.9984, 0.0538], ["Ga", 0.1667, 0.1675, 0.0531], ["Ga", 0.3341, 0.5004, 0.0522], ["Ga", 0.5019, 0.8338, 0.0529], ["Ga", 0.5014, 0.3343, 0.0525], ["Ga", 0.667, 0.6668, 0.0529], ["Ga", 0.8336, 0.9996, 0.0521], ["Ga", 0.6663, 0.1663, 0.0534], ["Ga", 0.8341, 0.4997, 0.0523], ["Ga", 0.9997, 0.833, 0.053], ["Ga", 0.0007, 0.3348, 0.0523], ["N", 0.0, 0.5, 0.0661], ["N", 0.1667, 0.8333, 0.0661], ["N", 0.0, 0.0, 0.0661], ["N", 0.1667, 0.3333, 0.0661], ["N", 0.3333, 0.6667, 0.0661], ["N", 0.3333, 0.1667, 0.0661], ["N", 0.5, 0.5, 0.0661], ["N", 0.6667, 0.8333, 0.0661], ["N", 0.5, 0.0, 0.0661], ["N", 0.6667, 0.3333, 0.0661], ["N", 0.8333, 0.6667, 0.0661], ["N", 0.8333, 0.1667, 0.0661], ["Ga", 0.0, 0.5, 0.106], ["Ga", 0.1667, 0.8333, 0.106], ["Ga", 0.0, 0.0, 0.106], ["Ga", 0.1667, 0.3333, 0.106], ["Ga", 0.3333, 0.6667, 0.106], ["Ga", 0.3333, 0.1667, 0.106], ["Ga", 0.5, 0.5, 0.106], ["Ga", 0.6667, 0.8333, 0.106], ["Ga", 0.5, 0.0, 0.106], ["Ga", 0.6667, 0.3333, 0.106], ["Ga", 0.8333, 0.6667, 0.106], ["Ga", 0.8333, 0.1667, 0.106], ["N", 0.1667, 0.6667, 0.1191], ["N", 0.3333, 1.0, 0.1191], ["N", 0.1667, 0.1667, 0.1191], ["N", 0.3333, 0.5, 0.1191], ["N", 0.5, 0.8333, 0.1191], ["N", 0.5, 0.3333, 0.1191], ["N", 0.6667, 0.6667, 0.1191], ["N", 0.8333, 1.0, 0.1191], ["N", 0.6667, 0.1667, 0.1191], ["N", 0.8333, 0.5, 0.1191], ["N", 0.0, 0.8333, 0.1191], ["N", 1.0, 0.3333, 0.1191], ["Ga", 0.1667, 0.6667, 0.159], ["Ga", 0.3333, 1.0, 0.159], ["Ga", 0.1667, 0.1667, 0.159], ["Ga", 0.3333, 0.5, 0.159], ["Ga", 0.5, 0.8333, 0.159], ["Ga", 0.5, 0.3333, 0.159], ["Ga", 0.6667, 0.6667, 0.159], ["Ga", 0.8333, 1.0, 0.159], ["Ga", 0.6667, 0.1667, 0.159], ["Ga", 0.8333, 0.5, 0.159], ["Ga", 0.0, 0.8333, 0.159], ["Ga", 1.0, 0.3333, 0.159], ["N", 0.0, 0.5, 0.1721], ["N", 0.1667, 0.8333, 0.1721], ["N", 0.0, 0.0, 0.1721], ["N", 0.1667, 0.3333, 0.1721], ["N", 0.3333, 0.6667, 0.1721], ["N", 0.3333, 0.1667, 0.1721], ["N", 0.5, 0.5, 0.1721], ["N", 0.6667, 0.8333, 0.1721], ["N", 0.5, 0.0, 0.1721], ["N", 0.6667, 0.3333, 0.1721], ["N", 0.8333, 0.6667, 0.1721], ["N", 0.8333, 0.1667, 0.1721], ["Ga", 0.0, 0.5, 0.212], ["Ga", 0.1667, 0.8333, 0.212], ["Ga", 0.0, 0.0, 0.212], ["Ga", 0.1667, 0.3333, 0.212], ["Ga", 0.3333, 0.6667, 0.212], ["Ga", 0.3333, 0.1667, 0.212], ["Ga", 0.5, 0.5, 0.212], ["Ga", 0.6667, 0.8333, 0.212], ["Ga", 0.5, 0.0, 0.212], ["Ga", 0.6667, 0.3333, 0.212], ["Ga", 0.8333, 0.6667, 0.212], ["Ga", 0.8333, 0.1667, 0.212], ["N", 0.1667, 0.6667, 0.2251], ["N", 0.3333, 1.0, 0.2251], ["N", 0.1667, 0.1667, 0.2251], ["N", 0.3333, 0.5, 0.2251], ["N", 0.5, 0.8333, 0.2251], ["N", 0.5, 0.3333, 0.2251], ["N", 0.6667, 0.6667, 0.2251], ["N", 0.8333, 1.0, 0.2251], ["N", 0.6667, 0.1667, 0.2251], ["N", 0.8333, 0.5, 0.2251], ["N", 0.0, 0.8333, 0.2251], ["N", 1.0, 0.3333, 0.2251], ["H", 0.3333, 1.0, 0.2459], ["H", 0.1667, 0.1667, 0.2459], ["H", 0.3333, 0.5, 0.2459], ["H", 0.5, 0.8333, 0.2459], ["H", 0.6667, 0.6667, 0.2459], ["H", 0.6667, 0.1667, 0.2459], ["H", 0.8333, 0.5, 0.2459], ["H", 0.0, 0.8333, 0.2459], ["H", 1.0, 0.3333, 0.2459], ["B", 0.4188, 0.388, 0.8678], ["Ge", 0.0541, 0.3469, 0.6337], ["O", 0.3107, 0.1025, 0.9649], ["O", 0.2689, 0.9642, 0.7088], ["O", 0.1131, 0.0564, 0.6777], ["O", 0.8153, 0.1837, 0.9651], ["B", 0.7612, 0.2963, 0.7381], ["B", 0.1883, 0.1057, 0.9533], ["O", 0.6938, 0.7827, 0.7389], ["B", 0.3991, 0.8382, 0.9499], ["B", 0.4956, 0.7489, 0.6673], ["O", 0.8252, 0.663, 0.9636], ["Ge", 0.086, 0.7827, 0.8078], ["B", 0.4096, 0.3907, 0.6322], ["O", 0.3777, 0.9745, 0.751], ["O", 0.1104, 0.0718, 0.7352], ["O", 0.3974, 0.8391, 0.9226], ["O", 0.885, 0.9107, 0.6959], ["O", 0.5886, 0.2217, 0.8134], ["Ge", 0.8562, 0.2103, 0.8398], ["O", 0.579, 0.7504, 0.6879], ["O", 0.0368, 0.2466, 0.739], ["Ge", 0.6691, 0.8606, 0.8271], ["B", 0.976, 0.0596, 0.6271], ["B", 0.946, 0.6046, 0.6613], ["O", 0.601, 0.2153, 0.6427], ["O", 0.1684, 0.4228, 0.6603], ["O", 0.798, 0.374, 0.7617], ["B", 0.7422, 0.2338, 0.9515], ["O", 0.3886, 0.3984, 0.6048], ["Ge", 0.3876, 0.4232, 0.7791], ["Ge", 0.8104, 0.325, 0.8958], ["O", 0.1646, 0.9379, 0.7895], ["Ge", 0.8733, 0.5587, 0.764], ["Ge", 0.186, 0.303, 0.8303], ["O", 0.0036, 0.7311, 0.6491], ["O", 0.4225, 0.1063, 0.9234], ["O", 0.495, 0.9907, 0.7092], ["O", 0.5221, 0.8771, 0.7572], ["B", 0.36, 0.3509, 0.7242], ["O", 0.6929, 0.656, 0.9142], ["B", 0.6273, 0.0582, 0.7197], ["O", 0.4488, 0.4147, 0.7449], ["O", 0.73, 0.5794, 0.7726], ["O", 0.396, 0.7114, 0.6098], ["O", 0.3563, 0.6477, 0.669], ["B", 0.3962, 0.0639, 0.9488], ["B", 0.4934, 0.8372, 0.6206], ["O", 0.0532, 0.2, 0.6186], ["O", 0.4474, 0.0242, 0.8396], ["Ge", 0.2142, 0.086, 0.7069], ["O", 0.6762, 0.8099, 0.9619], ["B", 0.3808, 0.9775, 0.723], ["O", 0.486, 0.9917, 0.794], ["O", 0.9198, 0.0246, 0.6528], ["O", 0.5272, 0.513, 0.9624], ["B", 0.0037, 0.7463, 0.621], ["O", 0.7357, 0.4655, 0.8125], ["O", 0.769, 0.2025, 0.8703], ["Ge", 0.7185, 0.8682, 0.7076], ["O", 0.2188, 0.2059, 0.9341], ["O", 0.0046, 0.632, 0.7883], ["O", 0.8796, 0.6655, 0.6079], ["O", 0.0247, 0.5514, 0.9622], ["O", 0.3926, 0.2692, 0.8819], ["Ge", 0.9799, 0.508, 0.712], ["O", 0.8381, 0.3306, 0.82], ["O", 0.4203, 0.6008, 0.7714], ["O", 0.0973, 0.3141, 0.916], ["O", 0.0644, 0.0298, 0.9646], ["B", 0.159, 0.2931, 0.938], ["O", 0.448, 0.1604, 0.6048], ["O", 0.6767, 0.8043, 0.7947], ["O", 0.4979, 0.7957, 0.8405], ["B", 0.6598, 0.5031, 0.7954], ["O", 0.8511, 0.6678, 0.8663], ["Ge", 0.5734, 0.7536, 0.765], ["O", 0.8022, 0.3579, 0.6016], ["O", 0.9583, 0.6254, 0.733], ["O", 0.2339, 0.5505, 0.9048], ["B", 0.1339, 0.3678, 0.7261], ["O", 0.0268, 0.1046, 0.776], ["B", 0.7192, 0.3348, 0.8147], ["B", 0.0883, 0.6813, 0.9503], ["B", 0.8572, 0.7572, 0.846], ["B", 0.4935, 0.2219, 0.6296], ["O", 0.8158, 0.4941, 0.6543], ["B", 0.5081, 0.0813, 0.815], ["Ge", 0.2484, 0.716, 0.9043], ["O", 0.2752, 0.7929, 0.873], ["O", 0.2395, 0.3986, 0.8001], ["Ge", 0.1677, 0.0964, 0.792], ["O", 0.9627, 0.8027, 0.8275], ["O", 0.1118, 0.4778, 0.7229], ["O", 0.5569, 0.9627, 0.6071], ["O", 0.6636, 0.2853, 0.9636], ["O", 0.8906, 0.2868, 0.6482], ["O", 0.9543, 0.961, 0.6089], ["O", 0.7617, 0.0429, 0.8267], ["B", 0.9707, 0.9945, 0.6757], ["O", 0.1653, 0.3478, 0.9627], ["O", 0.7606, 0.8015, 0.8475], ["Ge", 0.3654, 0.8411, 0.8421], ["O", 0.4419, 0.9778, 0.9625], ["O", 0.3147, 0.3956, 0.8547], ["O", 0.4024, 0.4796, 0.6504], ["O", 0.9909, 0.4375, 0.8963], ["O", 0.4434, 0.2972, 0.6427], ["O", 0.1084, 0.4495, 0.6036], ["Ge", 0.679, 0.6613, 0.9494], ["B", 0.1048, 0.4322, 0.9055], ["O", 0.5456, 0.8422, 0.6466], ["O", 0.5474, 0.508, 0.8687], ["Ge", 0.7736, 0.34, 0.6373], ["O", 0.7286, 0.0303, 0.712], ["O", 0.152, 0.1305, 0.8267], ["O", 0.1029, 0.6963, 0.9222], ["O", 0.1495, 0.8051, 0.9645], ["O", 0.5291, 0.4683, 0.8021], ["O", 0.0344, 0.2855, 0.8459], ["O", 0.0259, 0.5895, 0.6808], ["O", 0.2201, 0.758, 0.8207], ["O", 0.1318, 0.8289, 0.6095], ["O", 0.8205, 0.3493, 0.7132], ["Ge", 0.4648, 0.2908, 0.9154], ["B", 0.0562, 0.1409, 0.7491], ["O", 0.3667, 0.2489, 0.709], ["Ge", 0.7043, 0.5654, 0.8861], ["O", 0.2577, 0.3835, 0.7177], ["B", 0.3097, 0.5182, 0.6592], ["O", 0.6594, 0.1601, 0.7395], ["O", 0.7154, 0.4156, 0.8952], ["B", 0.4642, 0.9509, 0.7673], ["O", 0.3243, 0.2304, 0.7798], ["O", 0.7391, 0.2208, 0.9239], ["O", 0.3641, 0.727, 0.9653]]}, "structure_after_r2scan": {"lattice_angstrom": [[9.567, 5.524, 0.0], [-9.567, 5.524, 0.0], [0.0, 0.0, 48.997]], "sites_fractional": [["Ga", 0.999, 0.4982, 0.5747], ["Ga", 0.1599, 0.8309, 0.5729], ["Ga", 0.0026, 0.9982, 0.572], ["Ga", 0.1625, 0.3262, 0.5739], ["Ga", 0.3314, 0.6682, 0.5733], ["Ga", 0.3484, 0.1693, 0.5753], ["Ga", 0.4869, 0.491, 0.5731], ["Ga", 0.6554, 0.8417, 0.5714], ["Ga", 0.5023, 0.9935, 0.5727], ["Ga", 0.6751, 0.3356, 0.5723], ["Ga", 0.8354, 0.6706, 0.5722], ["Ga", 0.83, 0.1677, 0.5681], ["N", 0.1644, 0.6655, 0.5602], ["N", 0.3335, 0.9953, 0.5606], ["N", 0.1754, 0.1674, 0.5613], ["N", 0.3238, 0.4971, 0.56], ["N", 0.4906, 0.828, 0.556], ["N", 0.5085, 0.3364, 0.5595], ["N", 0.6588, 0.6678, 0.5629], ["N", 0.8323, 0.0005, 0.5599], ["N", 0.6622, 0.1623, 0.5588], ["N", 0.8383, 0.5047, 0.5589], ["N", 0.9979, 0.8359, 0.5576], ["N", 0.9989, 0.3308, 0.5595], ["Ga", 0.1668, 0.6669, 0.5206], ["Ga", 0.333, 0.9988, 0.5207], ["Ga", 0.1692, 0.1674, 0.5207], ["Ga", 0.3317, 0.5004, 0.5202], ["Ga", 0.4981, 0.8325, 0.5181], ["Ga", 0.5012, 0.3334, 0.52], ["Ga", 0.6653, 0.6663, 0.5209], ["Ga", 0.8335, 0.9993, 0.5194], ["Ga", 0.6645, 0.1658, 0.519], ["Ga", 0.8349, 0.501, 0.5198], ["Ga", 0.0003, 0.8334, 0.5191], ["Ga", 0.0013, 0.335, 0.5195], ["N", 0.0, 0.5, 0.5066], ["N", 0.1667, 0.8333, 0.5066], ["N", 0.0, 0.0, 0.5066], ["N", 0.1667, 0.3333, 0.5066], ["N", 0.3333, 0.6667, 0.5066], ["N", 0.3333, 0.1667, 0.5066], ["N", 0.5, 0.5, 0.5066], ["N", 0.6667, 0.8333, 0.5066], ["N", 0.5, 0.0, 0.5066], ["N", 0.6667, 0.3333, 0.5066], ["N", 0.8333, 0.6667, 0.5066], ["N", 0.8333, 0.1667, 0.5066], ["Ga", 0.0, 0.5, 0.4666], ["Ga", 0.1667, 0.8333, 0.4666], ["Ga", 0.0, 0.0, 0.4666], ["Ga", 0.1667, 0.3333, 0.4666], ["Ga", 0.3333, 0.6667, 0.4666], ["Ga", 0.3333, 0.1667, 0.4666], ["Ga", 0.5, 0.5, 0.4666], ["Ga", 0.6667, 0.8333, 0.4666], ["Ga", 0.5, 0.0, 0.4666], ["Ga", 0.6667, 0.3333, 0.4666], ["Ga", 0.8333, 0.6667, 0.4666], ["Ga", 0.8333, 0.1667, 0.4666], ["N", 0.1667, 0.6667, 0.4536], ["N", 0.3333, 1.0, 0.4536], ["N", 0.1667, 0.1667, 0.4536], ["N", 0.3333, 0.5, 0.4536], ["N", 0.5, 0.8333, 0.4536], ["N", 0.5, 0.3333, 0.4536], ["N", 0.6667, 0.6667, 0.4536], ["N", 0.8333, 1.0, 0.4536], ["N", 0.6667, 0.1667, 0.4536], ["N", 0.8333, 0.5, 0.4536], ["N", 0.0, 0.8333, 0.4536], ["N", 1.0, 0.3333, 0.4536], ["Ga", 0.1667, 0.6667, 0.4136], ["Ga", 0.3333, 1.0, 0.4136], ["Ga", 0.1667, 0.1667, 0.4136], ["Ga", 0.3333, 0.5, 0.4136], ["Ga", 0.5, 0.8333, 0.4136], ["Ga", 0.5, 0.3333, 0.4136], ["Ga", 0.6667, 0.6667, 0.4136], ["Ga", 0.8333, 1.0, 0.4136], ["Ga", 0.6667, 0.1667, 0.4136], ["Ga", 0.8333, 0.5, 0.4136], ["Ga", 0.0, 0.8333, 0.4136], ["Ga", 1.0, 0.3333, 0.4136], ["N", 0.0, 0.5, 0.4006], ["N", 0.1667, 0.8333, 0.4006], ["N", 0.0, 0.0, 0.4006], ["N", 0.1667, 0.3333, 0.4006], ["N", 0.3333, 0.6667, 0.4006], ["N", 0.3333, 0.1667, 0.4006], ["N", 0.5, 0.5, 0.4006], ["N", 0.6667, 0.8333, 0.4006], ["N", 0.5, 0.0, 0.4006], ["N", 0.6667, 0.3333, 0.4006], ["N", 0.8333, 0.6667, 0.4006], ["N", 0.8333, 0.1667, 0.4006], ["Ga", 0.0, 0.5, 0.3606], ["Ga", 0.1667, 0.8333, 0.3606], ["Ga", 0.0, 0.0, 0.3606], ["Ga", 0.1667, 0.3333, 0.3606], ["Ga", 0.3333, 0.6667, 0.3606], ["Ga", 0.3333, 0.1667, 0.3606], ["Ga", 0.5, 0.5, 0.3606], ["Ga", 0.6667, 0.8333, 0.3606], ["Ga", 0.5, 0.0, 0.3606], ["Ga", 0.6667, 0.3333, 0.3606], ["Ga", 0.8333, 0.6667, 0.3606], ["Ga", 0.8333, 0.1667, 0.3606], ["N", 0.1667, 0.6667, 0.3476], ["N", 0.3333, 1.0, 0.3476], ["N", 0.1667, 0.1667, 0.3476], ["N", 0.3333, 0.5, 0.3476], ["N", 0.5, 0.8333, 0.3476], ["N", 0.5, 0.3333, 0.3476], ["N", 0.6667, 0.6667, 0.3476], ["N", 0.8333, 1.0, 0.3476], ["N", 0.6667, 0.1667, 0.3476], ["N", 0.8333, 0.5, 0.3476], ["N", 0.0, 0.8333, 0.3476], ["N", 1.0, 0.3333, 0.3476], ["H", 0.3333, 1.0, 0.3267], ["H", 0.1667, 0.1667, 0.3267], ["H", 0.3333, 0.5, 0.3267], ["H", 0.5, 0.8333, 0.3267], ["H", 0.6667, 0.6667, 0.3267], ["H", 0.6667, 0.1667, 0.3267], ["H", 0.8333, 0.5, 0.3267], ["H", 0.0, 0.8333, 0.3267], ["H", 1.0, 0.3333, 0.3267], ["Ga", 0.0051, 0.5077, 0.9974], ["Ga", 0.163, 0.8271, 0.0006], ["Ga", 0.0043, 0.0016, 0.9999], ["Ga", 0.1662, 0.3392, 0.0006], ["Ga", 0.3391, 0.6782, 0.9994], ["Ga", 0.3321, 0.16, 0.006], ["Ga", 0.5014, 0.4961, 0.9997], ["Ga", 0.6678, 0.8277, 0.9983], ["Ga", 0.4999, 0.0005, 0.0026], ["Ga", 0.677, 0.3325, 0.9992], ["Ga", 0.8345, 0.6652, 0.9992], ["Ga", 0.832, 0.1668, 0.0], ["N", 0.1706, 0.6659, 0.014], ["N", 0.3306, 0.9928, 0.0151], ["N", 0.1695, 0.1725, 0.0138], ["N", 0.3393, 0.5064, 0.0113], ["N", 0.5092, 0.8385, 0.0133], ["N", 0.5035, 0.3306, 0.0118], ["N", 0.6654, 0.6609, 0.013], ["N", 0.8352, 0.9982, 0.0114], ["N", 0.6647, 0.1641, 0.0145], ["N", 0.8369, 0.5015, 0.0128], ["N", 0.9987, 0.834, 0.0131], ["N", 0.999, 0.3372, 0.0126], ["Ga", 0.1666, 0.6657, 0.053], ["Ga", 0.3326, 0.9972, 0.0544], ["Ga", 0.1654, 0.1675, 0.0537], ["Ga", 0.3345, 0.5017, 0.0524], ["Ga", 0.5016, 0.8338, 0.053], ["Ga", 0.5026, 0.3348, 0.053], ["Ga", 0.6671, 0.6663, 0.0528], ["Ga", 0.833, 0.9994, 0.0521], ["Ga", 0.6666, 0.1666, 0.0536], ["Ga", 0.8348, 0.5007, 0.0524], ["Ga", 0.9994, 0.8331, 0.0528], ["Ga", 0.9992, 0.3349, 0.0524], ["N", 0.0, 0.5, 0.0661], ["N", 0.1667, 0.8333, 0.0661], ["N", 0.0, 0.0, 0.0661], ["N", 0.1667, 0.3333, 0.0661], ["N", 0.3333, 0.6667, 0.0661], ["N", 0.3333, 0.1667, 0.0661], ["N", 0.5, 0.5, 0.0661], ["N", 0.6667, 0.8333, 0.0661], ["N", 0.5, 0.0, 0.0661], ["N", 0.6667, 0.3333, 0.0661], ["N", 0.8333, 0.6667, 0.0661], ["N", 0.8333, 0.1667, 0.0661], ["Ga", 0.0, 0.5, 0.106], ["Ga", 0.1667, 0.8333, 0.106], ["Ga", 0.0, 0.0, 0.106], ["Ga", 0.1667, 0.3333, 0.106], ["Ga", 0.3333, 0.6667, 0.106], ["Ga", 0.3333, 0.1667, 0.106], ["Ga", 0.5, 0.5, 0.106], ["Ga", 0.6667, 0.8333, 0.106], ["Ga", 0.5, 0.0, 0.106], ["Ga", 0.6667, 0.3333, 0.106], ["Ga", 0.8333, 0.6667, 0.106], ["Ga", 0.8333, 0.1667, 0.106], ["N", 0.1667, 0.6667, 0.1191], ["N", 0.3333, 1.0, 0.1191], ["N", 0.1667, 0.1667, 0.1191], ["N", 0.3333, 0.5, 0.1191], ["N", 0.5, 0.8333, 0.1191], ["N", 0.5, 0.3333, 0.1191], ["N", 0.6667, 0.6667, 0.1191], ["N", 0.8333, 1.0, 0.1191], ["N", 0.6667, 0.1667, 0.1191], ["N", 0.8333, 0.5, 0.1191], ["N", 0.0, 0.8333, 0.1191], ["N", 1.0, 0.3333, 0.1191], ["Ga", 0.1667, 0.6667, 0.159], ["Ga", 0.3333, 1.0, 0.159], ["Ga", 0.1667, 0.1667, 0.159], ["Ga", 0.3333, 0.5, 0.159], ["Ga", 0.5, 0.8333, 0.159], ["Ga", 0.5, 0.3333, 0.159], ["Ga", 0.6667, 0.6667, 0.159], ["Ga", 0.8333, 1.0, 0.159], ["Ga", 0.6667, 0.1667, 0.159], ["Ga", 0.8333, 0.5, 0.159], ["Ga", 0.0, 0.8333, 0.159], ["Ga", 1.0, 0.3333, 0.159], ["N", 0.0, 0.5, 0.1721], ["N", 0.1667, 0.8333, 0.1721], ["N", 0.0, 0.0, 0.1721], ["N", 0.1667, 0.3333, 0.1721], ["N", 0.3333, 0.6667, 0.1721], ["N", 0.3333, 0.1667, 0.1721], ["N", 0.5, 0.5, 0.1721], ["N", 0.6667, 0.8333, 0.1721], ["N", 0.5, 0.0, 0.1721], ["N", 0.6667, 0.3333, 0.1721], ["N", 0.8333, 0.6667, 0.1721], ["N", 0.8333, 0.1667, 0.1721], ["Ga", 0.0, 0.5, 0.212], ["Ga", 0.1667, 0.8333, 0.212], ["Ga", 0.0, 0.0, 0.212], ["Ga", 0.1667, 0.3333, 0.212], ["Ga", 0.3333, 0.6667, 0.212], ["Ga", 0.3333, 0.1667, 0.212], ["Ga", 0.5, 0.5, 0.212], ["Ga", 0.6667, 0.8333, 0.212], ["Ga", 0.5, 0.0, 0.212], ["Ga", 0.6667, 0.3333, 0.212], ["Ga", 0.8333, 0.6667, 0.212], ["Ga", 0.8333, 0.1667, 0.212], ["N", 0.1667, 0.6667, 0.2251], ["N", 0.3333, 1.0, 0.2251], ["N", 0.1667, 0.1667, 0.2251], ["N", 0.3333, 0.5, 0.2251], ["N", 0.5, 0.8333, 0.2251], ["N", 0.5, 0.3333, 0.2251], ["N", 0.6667, 0.6667, 0.2251], ["N", 0.8333, 1.0, 0.2251], ["N", 0.6667, 0.1667, 0.2251], ["N", 0.8333, 0.5, 0.2251], ["N", 0.0, 0.8333, 0.2251], ["N", 1.0, 0.3333, 0.2251], ["H", 0.3333, 1.0, 0.2459], ["H", 0.1667, 0.1667, 0.2459], ["H", 0.3333, 0.5, 0.2459], ["H", 0.5, 0.8333, 0.2459], ["H", 0.6667, 0.6667, 0.2459], ["H", 0.6667, 0.1667, 0.2459], ["H", 0.8333, 0.5, 0.2459], ["H", 0.0, 0.8333, 0.2459], ["H", 1.0, 0.3333, 0.2459], ["B", 0.425, 0.427, 0.873], ["Ge", 0.0423, 0.3717, 0.6326], ["O", 0.2977, 0.0979, 0.9669], ["O", 0.2623, 0.0063, 0.7068], ["O", 0.1053, 0.093, 0.6777], ["O", 0.8084, 0.1692, 0.964], ["B", 0.7488, 0.3044, 0.7377], ["B", 0.1893, 0.1199, 0.956], ["O", 0.7061, 0.8228, 0.7389], ["B", 0.3943, 0.861, 0.9496], ["B", 0.4896, 0.7522, 0.6676], ["O", 0.8214, 0.6612, 0.9619], ["Ge", 0.0807, 0.7975, 0.8059], ["B", 0.4029, 0.385, 0.6316], ["O", 0.359, 0.9825, 0.7484], ["O", 0.0803, 0.08, 0.7358], ["O", 0.3838, 0.8681, 0.9227], ["O", 0.8688, 0.9363, 0.6906], ["O", 0.5719, 0.2158, 0.804], ["Ge", 0.8554, 0.2232, 0.8395], ["O", 0.5634, 0.7623, 0.6903], ["O", 0.0032, 0.2503, 0.7398], ["Ge", 0.6648, 0.8781, 0.8275], ["B", 0.9922, 0.0966, 0.6239], ["B", 0.9295, 0.6031, 0.6605], ["O", 0.5839, 0.2053, 0.6454], ["O", 0.1697, 0.4194, 0.6569], ["O", 0.7947, 0.3881, 0.7605], ["B", 0.7557, 0.2412, 0.9505], ["O", 0.3851, 0.387, 0.6038], ["Ge", 0.4002, 0.4482, 0.7813], ["Ge", 0.8171, 0.3516, 0.896], ["O", 0.1659, 0.9598, 0.79], ["Ge", 0.8657, 0.572, 0.7629], ["Ge", 0.19, 0.3237, 0.8317], ["O", 0.9934, 0.7314, 0.6489], ["O", 0.4619, 0.1883, 0.9315], ["O", 0.4823, 0.0203, 0.7066], ["O", 0.4955, 0.873, 0.7514], ["B", 0.3475, 0.379, 0.7313], ["O", 0.6762, 0.662, 0.911], ["B", 0.6117, 0.0762, 0.7182], ["O", 0.463, 0.4435, 0.747], ["O", 0.7288, 0.5944, 0.7753], ["O", 0.4001, 0.709, 0.6086], ["O", 0.352, 0.6477, 0.6671], ["B", 0.4086, 0.0964, 0.952], ["B", 0.5103, 0.8259, 0.6191], ["O", 0.0478, 0.2345, 0.612], ["O", 0.4399, 0.0357, 0.8354], ["Ge", 0.1942, 0.1166, 0.7084], ["O", 0.6409, 0.7758, 0.962], ["B", 0.3676, 0.0039, 0.7207], ["O", 0.4579, 0.9741, 0.7907], ["O", 0.9307, 0.0713, 0.6489], ["O", 0.523, 0.4751, 0.9563], ["B", 0.9938, 0.7475, 0.6209], ["O", 0.7403, 0.4535, 0.81], ["O", 0.771, 0.2675, 0.8652], ["Ge", 0.7114, 0.8934, 0.7066], ["O", 0.246, 0.2417, 0.9401], ["O", 0.0114, 0.656, 0.7839], ["O", 0.8666, 0.6818, 0.6081], ["O", 0.0235, 0.5582, 0.9615], ["O", 0.4092, 0.3823, 0.9003], ["Ge", 0.9589, 0.5124, 0.7117], ["O", 0.8126, 0.2843, 0.8107], ["O", 0.4534, 0.6328, 0.7779], ["O", 0.1227, 0.3403, 0.9158], ["O", 0.0586, 0.0491, 0.9634], ["B", 0.167, 0.3233, 0.9398], ["O", 0.4392, 0.1493, 0.6061], ["O", 0.6882, 0.8864, 0.7926], ["O", 0.4888, 0.8063, 0.839], ["B", 0.6614, 0.503, 0.7968], ["O", 0.852, 0.6785, 0.864], ["Ge", 0.582, 0.7877, 0.7648], ["O", 0.7724, 0.3411, 0.6034], ["O", 0.9297, 0.6322, 0.73], ["O", 0.2439, 0.5781, 0.9041], ["B", 0.1097, 0.3818, 0.7333], ["O", 0.0192, 0.1249, 0.7784], ["B", 0.7076, 0.3162, 0.8081], ["B", 0.0833, 0.6887, 0.9497], ["B", 0.8439, 0.7579, 0.8424], ["B", 0.478, 0.2097, 0.6312], ["O", 0.7974, 0.4976, 0.6528], ["B", 0.49, 0.078, 0.8093], ["Ge", 0.2429, 0.7372, 0.9032], ["O", 0.2783, 0.8221, 0.8728], ["O", 0.2591, 0.4324, 0.8039], ["Ge", 0.1645, 0.1167, 0.7923], ["O", 0.9468, 0.8088, 0.8235], ["O", 0.0928, 0.4896, 0.7246], ["O", 0.6019, 0.9377, 0.6016], ["O", 0.694, 0.3092, 0.9631], ["O", 0.8821, 0.2945, 0.6491], ["O", 0.9923, 0.9967, 0.6089], ["O", 0.7736, 0.0423, 0.8419], ["B", 0.9648, 0.0309, 0.673], ["O", 0.1608, 0.3702, 0.9641], ["O", 0.7314, 0.7785, 0.8429], ["Ge", 0.3576, 0.8535, 0.8402], ["O", 0.4518, 0.005, 0.9623], ["O", 0.305, 0.3901, 0.8598], ["O", 0.406, 0.4862, 0.6479], ["O", 0.0003, 0.4517, 0.8967], ["O", 0.4241, 0.2854, 0.6432], ["O", 0.0805, 0.498, 0.608], ["Ge", 0.6828, 0.6617, 0.946], ["B", 0.1177, 0.4557, 0.9054], ["O", 0.5497, 0.8413, 0.6459], ["O", 0.5576, 0.5006, 0.8633], ["Ge", 0.7545, 0.3355, 0.6391], ["O", 0.7113, 0.0501, 0.7081], ["O", 0.1575, 0.1528, 0.8274], ["O", 0.0938, 0.7055, 0.9215], ["O", 0.1448, 0.8128, 0.964], ["O", 0.5309, 0.463, 0.8046], ["O", 0.0358, 0.3116, 0.8454], ["O", 0.0068, 0.5794, 0.6794], ["O", 0.2034, 0.763, 0.8215], ["O", 0.1223, 0.8182, 0.6088], ["O", 0.8017, 0.3526, 0.7121], ["Ge", 0.4444, 0.3396, 0.9305], ["B", 0.0332, 0.1523, 0.751], ["O", 0.3316, 0.2885, 0.7104], ["Ge", 0.7075, 0.5734, 0.8837], ["O", 0.2447, 0.4123, 0.7371], ["B", 0.3095, 0.5196, 0.6568], ["O", 0.6456, 0.169, 0.7398], ["O", 0.7319, 0.4492, 0.9016], ["B", 0.441, 0.9464, 0.7633], ["O", 0.3113, 0.2516, 0.7775], ["O", 0.7595, 0.2343, 0.9227], ["O", 0.3641, 0.7507, 0.9648]]}, "definitions": "The barrier for holes is the channel's valence edge less the insulator's, and that for electrons is the insulator's conduction edge less the channel's. By our own rule, the glass's valence edge passes over one filled level for every 20 anions, which in oxides usually puts it 0.2 to 0.7 eV under the highest, and with nitrogen can put it further. Its conduction edge passes over up to as many empty levels that are spread over fewer than ten atoms.", "run_times": ["r²SCAN and HSE06 on the channel's crystal (4 atoms): 11 s on 16 vCPUs (Intel Xeon).", "melt, quench and vibrations of the glass with PET-MAD, 6 runs (127 atoms): 1,217 to 2,558 s each on 4 vCPUs (AMD EPYC, Intel Xeon).", "r²SCAN relaxation of the glass in the DFT code, 6 runs (127 atoms): 387 to 857 s each on 16 vCPUs (Intel Xeon).", "levels of the glass in the DFT code, once with HSE06 and twice with dielectric-dependent PBE0, 6 runs (127 atoms): 443 to 646 s each on 16 vCPUs (Intel Xeon).", "melt and quench of the insulator on the channel with PET-MAD, 10 runs (304 atoms): 1,016 to 1,918 s each on 16 vCPUs (AMD EPYC).", "r²SCAN relaxation of the stack in the DFT code, 10 runs (394 atoms): 383 to 2,064 s each on 16 vCPUs (Intel Xeon)."]}